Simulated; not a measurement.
{"formula": "Pd5Sn2", "space_group": "Cccm", "property": "relaxed structure and formation energy", "method": {"name": "r²SCAN", "program": "dft", "known_error": "On alloys and other crystals with few anions or none in our tests, it missed measured formation enthalpies by 0.05 eV per atom and volumes by 1.5% on average. Its competing phases and elements may have used any of our builds. Put on one zero, their energies agreed within 0.13 meV per atom in nine of ten, but about one magnetic run in fifty ended in another state."}, "notes": ["A learned potential took the relaxation's first steps, and DFT finished it. No distortion of lower symmetry was looked for, except any that an order of spins or orbitals brings, so the crystal may be unstable against one.", "The values with spin–orbit coupling rest on a further run, with no atom moved. All the others leave it out.", "The hull is built from a list of measured and predicted phases of these elements, in the same method. Most of those were relaxed by a learned potential and then loosely by DFT, which in a few left the potential's cell as it was.", "In our tests the cohesive energies of 22 transition metals missed by 0.4 eV per atom on average, and a compound carries its elements' errors in proportion.", "The states at the Fermi level are averaged over about 0.1 eV.", "A label such as Pd1 counts that element's sites, in the structure's order.", "The formation energy is relative to fcc Pd (ferromagnetic in r²SCAN, unlike the real metal; the moments lower that metal by about 10 meV per Pd atom) and grey Sn.", "r²SCAN puts grey tin, the reference for Sn, about 0.1 eV per atom too far below white tin, the metal (against the real difference in Mehl et al., arXiv:2010.07168). So a metal's formation energy can be about 0.1 eV too high for each Sn atom, as our fit to measured intermetallics also finds, with a wide scatter. That changes its energy above the hull only where elemental Sn is a competing phase."], "values": {"formation_energy_eV_per_atom": -0.469, "energy_above_hull_meV_per_atom": 43, "cohesive_energy_eV_per_atom": 4.33, "band_gap_eV": 0.0, "states_at_fermi_level_per_eV_per_atom": 0.37, "unenhanced_sommerfeld_coefficient_mJ_per_K2_per_mol_of_atoms": 0.87, "density_g_per_cm3": 10.86, "volume_Å3_per_atom": 16.8, "magnetic_order": "none", "formation_energy_with_spin_orbit_eV_per_atom": -0.463, "band_gap_with_spin_orbit_eV": 0.0, "states_at_fermi_level_with_spin_orbit_per_eV_per_atom": 0.37, "dimensions_of_bonding": 3, "is_polar": false, "nearest_neighbours_Å": {"Pd–Sn": 2.66}, "neighbours": {"Pd1": "4 Sn at 2.72 Å and 8 Pd (4 at 2.83, 2 at 2.84 and 2 at 2.89 Å) [cuboctahedron]", "Pd2": "4 Sn (2 at 2.76 and 2 at 2.86 Å) and 9 Pd (7 at 2.80 to 2.90 and 2 at 3.31 Å)", "Pd3": "4 Sn (1 at 2.66, 1 at 2.79 and 2 at 2.84 Å) and 6 Pd (2 at 2.80, 2 at 2.83 and 2 at 2.90 Å)", "Sn": "10 Pd at 2.66 to 2.86 Å"}, "shortest_distances_of_other_pairs_Å": {"Sn–Sn": 3.55}, "lowest_mixture_of_other_formulas": [{"formula": "Pd3Sn", "space_group": "Pm-3m", "share_of_atoms": 0.571, "formation_energy_eV_per_atom": -0.5, "structure_is_from": "the Materials Project"}, {"formula": "Pd2Sn", "space_group": "Pnma", "share_of_atoms": 0.429, "formation_energy_eV_per_atom": -0.528, "structure_is_from": "the Materials Project"}], "energy_above_that_mixture_meV_per_atom": 43}, "structure": {"cell": {"a": 6.537, "b": 12.68, "c": 5.676}, "sites": [["Pd", "4a", 0, 0, 0.25], ["Pd", "8h", 0, 0.2283, 0.25], ["Pd", "8l", 0.1897, 0.3914, 0], ["Sn", "8l", 0.2179, 0.6109, 0]], "relaxed_in": "r²SCAN", "before_relaxation": {"source": "a calculated one from the Alexandria database", "space_group": "Cccm", "cell": {"a": 6.603, "b": 12.719, "c": 5.757}, "sites": [["Pd", "4a", 0, 0, 0.25], ["Pd", "8h", 0, 0.2283, 0.25], ["Pd", "8l", 0.1935, 0.3902, 0], ["Sn", "8l", 0.2149, 0.6101, 0]]}}, "notes_on_the_results": {"notes": ["Another structure of this formula, one from Alexandria in space group Ibam, lies 26 meV per atom below the crystal. That structure has a formation energy of −0.495 eV per atom and 16.8 Å³ per atom, and is listed with 14 atoms in its primitive cell. On its own mesh of k-points, that structure's gap is zero in r²SCAN.", "No lower state came from starting with parallel spins."]}, "run_times": {"relaxation_and_ground_state": ["The learned potential PET-MAD, first guess at the structure, which DFT may not use (14 atoms): 22 s on 4 vCPUs (Intel Xeon).", "r²SCAN single point, 4 runs (14 atoms): from 28 s (48 k-points, spin-polarised) to 1.8 min (128 k-points, spin-polarised, light settings) on 4 vCPUs (Intel Xeon), summing to 4.1 min.", "r²SCAN single point (14 atoms, 420 k-points): 14 s on 16 vCPUs (Intel Xeon).", "r²SCAN relaxation (14 atoms, 160 k-points, 5 steps): 20 s on 16 vCPUs (Intel Xeon).", "r²SCAN single point with band energies (14 atoms, 200 k-points, bands at 166 k-points): 23 s on 16 vCPUs (Intel Xeon).", "r²SCAN single point with density of states (14 atoms, 90 k-points, 720-point k-mesh for the density of states): 16 s on 16 vCPUs (Intel Xeon).", "r²SCAN+SOC single point with density of states (14 atoms, 90 k-points, 720-point k-mesh for the density of states): 2.5 min on 16 vCPUs (Intel Xeon).", "Together these used 77 vCPU-minutes."]}}